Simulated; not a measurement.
{"formula": "RbNaGa2H8", "space_group": "R-3", "property": "spin–orbit splittings at the band edges", "method": {"name": "r²SCAN with spin–orbit coupling", "program": "dft", "known_error": "In our tests on 11 semiconductors with no atom heavier than tellurium, r²SCAN's split-off energies were typically 5% under the measured ones (in Carrier and Wei, arXiv:cond-mat/0403409), while its gaps are usually too narrow, and its spin splittings have had only one test against measurement (Sakano et al., arXiv:1205.3005)."}, "notes": ["The bands, and so the gap, were made self-consistent with spin–orbit coupling, with no atom moved.", "The crystal has an inversion, which with time reversal keeps every level twofold, so no band's spins are split.", "Coordinates of k are in the reciprocal axes of the conventional cell.", "The remaining notes are on the crystal's structure and ground state.", "The gap in r²SCAN is typically 20 to 30% too narrow, by our tests."], "structure": {"cell": {"a": 5.15, "c": 23.799}, "sites": [["Rb", "3a", 0, 0, 0], ["Na", "3b", 0, 0, 0.5], ["Ga", "6c", 0, 0, 0.2453], ["H", "6c", 0, 0, 0.3122], ["H", "18f", 0.0088, 0.2968, 0.775]], "relaxed_in": "r²SCAN", "starting_structure": "a calculated one from the Alexandria database"}, "values": {"r²SCAN_gap_without_the_coupling_eV": 5.63, "r²SCAN_gap_with_the_coupling_eV": 5.63, "valence_top_at": "near k = (0, 0.16, 0.38)", "conduction_bottom_at": "near k = (0, 0.44, 1.22)", "valence_spin_splitting_meV": 0, "valence_spin_splitting_coefficient_α_eV_Å": 0, "conduction_spin_splitting_meV": 0, "conduction_spin_splitting_coefficient_α_eV_Å": 0}, "ground_state": {"method": "r²SCAN", "program": "dft", "energy_above_hull_meV_per_atom": 5, "magnetic_order": "none"}, "notes_on_the_results": {"notes": ["Without the coupling, neither edge is a threefold level that lies clear of the other bands, so no split-off energy is given."]}, "run_times": {"this_property": ["r²SCAN+SOC single point with band energies (12 atoms, 49 k-points, with a search for the band edges over many further k-points): 7 s on 16 vCPUs (Intel Xeon)."]}}